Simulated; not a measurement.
{"formula": "Zr3Ni", "space_group": "Pnma", "property": "Bader charges", "method": {"name": "r²SCAN, with Bader's analysis of the density", "program": "our DFT code", "known_error": "In our tests on over 100 crystals, our DFT code's and VASP's mean charges of an element differed by 0.01 e in the median, and by about 0.3 e at most, in perchlorates, where our DFT code's match a calculation with all the electrons."}, "notes": ["Sites are numbered by element in the order of the structure's list, and are given only where an element's atoms differ by 0.05 e or more.", "A Bader charge is not an oxidation state: in a salt it's usually smaller, and in an alloy it also counts how the atoms share the space.", "Our own script averages the atoms' charges, and gives any maximum of the density on a bond between two like atoms of a non-metal or metalloid to those atoms.", "Electrons between the atoms, as in an electride, count as an atom's unless the density has a maximum there."], "caution": "The crystal's structure or ground state is in some doubt; see the notes after the results.", "values": {"mean_charges_e": {"Zr": 0.64, "Ni": -1.93}, "charges_of_unlike_sites_e": {"Zr1": 0.71, "Zr2": 0.61}, "mean_basin_volumes_Å3": {"Zr": 19.8, "Ni": 21.3}}, "structure": {"cell": {"a": 6.045, "b": 9.216, "c": 5.786}, "sites": [["Zr", "4c", 0.0346, 0.25, 0.1656], ["Zr", "8d", 0.2003, 0.0566, 0.6392], ["Ni", "4c", 0.3859, 0.25, 0.8939]], "relaxed_in": "r²SCAN", "starting_structure": "a calculated one from the Alexandria database"}, "ground_state": {"method": "r²SCAN", "program": "our DFT code", "energy_above_hull_meV_per_atom": 27, "magnetic_order": "none"}, "notes_on_the_results": {"notes": ["The remaining notes are on the crystal's structure and ground state.", "Another structure of this formula, one built by analogy with a form of Zr₃Fe, in space group Cmcm, lies 22 meV per atom below the crystal."]}, "run_times": {"this_property": ["Our DFT code, r²SCAN single point with Bader charges (16 atoms, 294 k-points): 15 s on 16 vCPUs (AMD EPYC)."]}}